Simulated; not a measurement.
{"formula": "BaCl2·H2O", "space_group": "Pnma", "property": "relaxed structure and formation energy", "method": {"name": "r²SCAN", "program": "dft", "known_error": "On oxides and halides in our tests, it missed measured formation enthalpies by 0.07 eV per atom and volumes by 1% on average. Its competing phases and elements may have used any of our builds. Put on one zero, their energies agreed within 0.13 meV per atom in nine of ten, but about one magnetic run in fifty ended in another state."}, "notes": ["The hull is built from a list of measured and predicted phases of these elements, in the same method. Most of those were relaxed by a learned potential and then loosely by DFT, which in a few left the potential's cell as it was.", "The formation energy leaves out zero-point energy, which matters with so much hydrogen.", "A label such as H1 counts that element's sites, in the structure's order.", "The formation energy is relative to bcc Ba, O₂ molecules, H₂ molecules and Cl₂ molecules.", "Our list of phases has no other structure of this formula, so none was compared.", "The gap in r²SCAN is typically 20 to 30% too narrow, by our tests."], "values": {"formation_energy_eV_per_atom": -2.005, "energy_above_hull_meV_per_atom": 1, "cohesive_energy_eV_per_atom": 4.03, "band_gap_eV": 5.92, "gap_is_direct": true, "least_direct_gap_eV": 5.92, "density_g_per_cm3": 3.32, "volume_Å3_per_atom": 18.88, "magnetic_order": "none", "dimensions_of_bonding": 3, "is_polar": false, "nearest_neighbours_Å": {"O–H": 0.97, "H–Cl": 2.25, "Ba–O": 2.83}, "neighbours": {"Ba": "2 O at 2.83 Å (106° apart) and 7 Cl at 3.17 to 3.38 Å", "O": "2 H at 0.97 and 0.98 Å (103° apart) and 2 Ba at 2.83 Å (Ba–O–Ba 106°)", "H1": "1 O at 0.98 Å, facing 1 Cl at 2.25 Å (O–H···Cl 147°)", "H2": "1 O at 0.97 Å, facing 2 Cl at 2.71 Å (O–H···Cl 120°)", "Cl1": "1 H at 2.25 Å (bonded to another atom) and 3 Ba (2 at 3.17 and 1 at 3.22 Å)", "Cl2": "2 H at 3.04 Å (bonded to other atoms) and 4 Ba (2 at 3.20, 1 at 3.25 and 1 at 3.38 Å)"}, "lowest_mixture_of_other_formulas": [{"formula": "BaCl2·2H2O", "space_group": "P2_1/c", "share_of_atoms": 0.75, "formation_energy_eV_per_atom": -1.691, "structure_is_from": "the Materials Project"}, {"formula": "BaCl2", "space_group": "Fm-3m", "share_of_atoms": 0.25, "formation_energy_eV_per_atom": -2.951, "structure_is_from": "the Materials Project"}], "energy_above_that_mixture_meV_per_atom": 1}, "measured": ["Measured: density 3.28 g/cm³ (orthorhombic).", "Measured: formation enthalpy -278.4 kcal/mol for BaCl2(H2O) (298 K)."], "structure": {"cell": {"a": 11, "b": 4.515, "c": 9.124}, "sites": [["Ba", "4c", 0.1916, 0.25, 0.1013], ["O", "4c", 0.1535, 0.25, 0.5912], ["H", "4c", 0.0824, 0.25, 0.6551], ["H", "4c", 0.1185, 0.25, 0.494], ["Cl", "4c", 0.3783, 0.25, 0.8297], ["Cl", "4c", 0.3967, 0.25, 0.377]], "relaxed_in": "r²SCAN", "before_relaxation": {"source": "a calculated one from the Materials Project", "space_group": "Pnma", "cell": {"a": 11.137, "b": 4.651, "c": 9.093}, "sites": [["Ba", "4c", 0.1871, 0.25, 0.1065], ["O", "4c", 0.1676, 0.25, 0.5983], ["H", "4c", 0.0982, 0.25, 0.6644], ["H", "4c", 0.1307, 0.25, 0.5005], ["Cl", "4c", 0.3816, 0.25, 0.8371], ["Cl", "4c", 0.3979, 0.25, 0.3773]]}}, "notes_on_the_results": {"notes": ["DFT reaches this structure both by itself and after a learned potential has taken the relaxation's first steps. No distortion of lower symmetry was looked for, except any that an order of spins or orbitals brings, so the crystal may be unstable against one.", "Through its 2 O and 7 Cl, Ba shares faces with 2 Ba, edges with 6 Ba, and corners with 2 Ba.", "The BaCl₂ in the mixture lies 4 meV per atom below its usual form, which is in space group Pnma (COD 1528836).", "The relaxed crystal is itself among the listed phases, one from the Materials Project, and the Materials Project or the COD lists a sample in its space group.", "No moments survive from a start with parallel spins.", "The band gap is direct, at Γ."]}, "run_times": {"relaxation_and_ground_state": ["The learned potential PET-MAD, first guess at the structure, which DFT may not use (24 atoms): 10 s on 4 vCPUs (Intel Xeon).", "r²SCAN single point, 2 runs (24 atoms, 24 k-points, spin-polarised): 20 s each on 4 vCPUs (AMD EPYC).", "r²SCAN single point (24 atoms, 84 k-points): 8 s on 16 vCPUs (AMD EPYC).", "r²SCAN relaxation, 2 runs (24 atoms): 8 s (24 k-points, 4 steps) and 12 s (16 k-points, 6 steps) on 16 vCPUs (AMD EPYC).", "r²SCAN single point with band energies (24 atoms, 24 k-points, bands at 62 k-points): 12 s on 16 vCPUs (AMD EPYC).", "r²SCAN single point with band energies (24 atoms, 24 k-points, bands at 4 k-points): 10 s on 4 vCPUs (AMD EPYC).", "Together these used 15 vCPU-minutes."]}}